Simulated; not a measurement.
{"formula": "Tl3Re2OBr10", "space_group": "I4/mmm", "property": "Bader charges", "method": {"name": "r²SCAN+rVV10, with Bader's analysis of the density", "program": "our DFT code", "known_error": "In our tests on over 100 crystals, our DFT code's and VASP's mean charges of an element differed by 0.01 e in the median, and by about 0.3 e at most, in perchlorates, where our DFT code's match a calculation with all the electrons."}, "notes": ["Sites are numbered by element in the order of the structure's list, and are given only where an element's atoms differ by 0.05 e or more.", "A range is over the atoms of one site, which the magnetic order or its distortion makes unlike.", "A Bader charge is not an oxidation state: in a salt it's usually smaller, and in an alloy it also counts how the atoms share the space.", "Our own script averages the atoms' charges, and gives any maximum of the density on a bond between two like atoms of a non-metal or metalloid to those atoms.", "The values leave out spin–orbit coupling.", "The remaining notes are on the crystal's structure and ground state.", "Without a U, the gap in r²SCAN+rVV10 of a compound with moments on an open d shell can be several times too narrow.", "The magnetic orders were compared without spin–orbit coupling, which is strong on Re, and can change which is lowest.", "r²SCAN+rVV10 can choose the wrong magnetic order, or give one to a crystal that really has none."], "caution": "The crystal's structure or ground state is in some doubt; see the notes after the results.", "structure": {"cell": {"a": 7.331, "c": 17.737}, "sites": [["Tl", "2a", 0, 0, 0], ["Tl", "4d", 0, 0.5, 0.25], ["Re", "4e", 0, 0, 0.3963], ["O", "2b", 0, 0, 0.5], ["Br", "4e", 0, 0, 0.253], ["Br", "16m", 0.2412, 0.2412, 0.3886]], "relaxed_in": "r²SCAN+rVV10", "starting_structure": "a calculated one, made by putting other elements into a structure from the Materials Project or the Crystallography Open Database and relaxing it with the learned potential PET-OMat"}, "values": {"mean_charges_e": {"Tl": 0.75, "Re": 1.74, "O": -0.92, "Br": -0.48}, "charges_of_unlike_sites_e": {"Re": {"from": 1.7, "to": 1.79}, "Br1": -0.53, "Br2": {"from": -0.49, "to": -0.44}}, "mean_basin_volumes_Å3": {"Tl": 30.7, "Re": 13.9, "O": 13.2, "Br": 33.2}}, "ground_state": {"method": "r²SCAN+rVV10", "program": "our DFT code", "energy_above_hull_meV_per_atom": 49, "magnetic_order": "antiferromagnetic"}, "notes_on_the_results": {"notes": ["The basins leave out 2% of the cell, where the density is under 0.001 electrons per bohr³.", "The remaining notes are on the crystal's structure and ground state.", "A distortion to a lower symmetry shifts atoms by up to 0.05 Å, which is averaged out in the structure that is given.", "The ground state's band edges weren't searched for again with spin–orbit coupling, so its gap with that may be too wide."]}, "run_times": {"this_property": ["Our DFT code, r²SCAN+rVV10 single point with Bader charges (32 atoms, 64 k-points, spin-polarised): 6.0 min on 16 vCPUs (Intel Xeon)."]}}